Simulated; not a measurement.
{"formula": "Rb2Li2ZrTe4", "space_group": "C222", "property": "spin–orbit splittings at the band edges", "method": {"name": "r²SCAN with spin–orbit coupling", "program": "dft", "known_error": "In our tests on 11 semiconductors with no atom heavier than tellurium, r²SCAN's split-off energies were typically 5% under the measured ones (in Carrier and Wei, arXiv:cond-mat/0403409), while its gaps are usually too narrow, and its spin splittings have had only one test against measurement (Sakano et al., arXiv:1205.3005)."}, "notes": ["The bands, and so the gap, were made self-consistent with spin–orbit coupling, with no atom moved.", "Coordinates of k are in the reciprocal axes of the conventional cell.", "The remaining notes are on the crystal's structure and ground state.", "The gap in r²SCAN+rVV10 is typically 20 to 30% too narrow, by our tests."], "values": {"r²SCAN_gap_without_the_coupling_eV": 1.86, "r²SCAN_gap_with_the_coupling_eV": 1.83, "valence_top_at": "zone-boundary point k = (0, 0, 0.5)", "conduction_bottom_at": "zone-boundary point k = (0, 0, 0.5)", "valence_spin_splitting_meV": 0, "valence_spin_splitting_coefficient_α_eV_Å": 0.12, "conduction_spin_splitting_meV": 0, "conduction_spin_splitting_coefficient_α_eV_Å": 0.08}, "structure": {"cell": {"a": 6.597, "b": 14.569, "c": 6.584}, "sites": [["Rb", "4k", 0.25, 0.25, 0.2567], ["Li", "2a", 0, 0, 0], ["Li", "2c", 0.5, 0, 0.5], ["Zr", "2b", 0, 0.5, 0], ["Te", "8l", 0.242, 0.3937, 0.7584]], "relaxed_in": "r²SCAN+rVV10", "starting_structure": "a calculated one, made by putting other elements into a structure from the Materials Project or the Crystallography Open Database and relaxing it with the learned potential PET-OMat"}, "ground_state": {"method": "r²SCAN+rVV10", "program": "dft", "energy_above_hull_meV_per_atom": 9, "magnetic_order": "none"}, "notes_on_the_results": {"notes": ["Without the coupling, neither edge is a threefold level that lies clear of the other bands, so no split-off energy is given.", "Spins at the valence edge: the band's two branches lie within 1 meV of each other. Near the zone-boundary point k = (0, 0, 0.5) they part by 2αk, with a linear coefficient α of 0.12 eV Å along [0 0 1], 0.09 along [1 0 0], and next to nothing at right angles to both. The spins point towards the point or away from it, in a radial pattern. Their component along any one axis makes up at most 64% of their squared length, with each direction of k weighted by its splitting squared. Rashba's pattern makes up 0% of the spins' squared length, with the same weights.", "Spins at the conduction edge: the band's two branches lie within 1 meV of each other. Near the zone-boundary point k = (0, 0, 0.5) they part by 2αk, with a linear coefficient α of 0.08 eV Å along [1 0 0], 0.05 along [0 0 1], and under 0.05 at right angles to both. The spins point towards the point or away from it, in a radial pattern, one way where k lies along [0 0 1] and the other way where it lies across that. Their component along any one axis makes up at most 61% of their squared length, with each direction of k weighted by its splitting squared. Rashba's pattern makes up 0% of the spins' squared length, with the same weights."]}, "run_times": {"this_property": ["r²SCAN single point, 2 runs (9 atoms): 12 s (36 k-points) and 25 s (128 k-points) on 4 vCPUs (Intel Xeon).", "r²SCAN single point with band energies, 3 runs (9 atoms, 36 k-points): from 15 s (bands at 13 k-points) to 36 s (bands at 63 k-points) on 4 vCPUs (Intel Xeon), summing to 69 s.", "r²SCAN+SOC single point with band energies (9 atoms, 36 k-points, with a search for the band edges over many further k-points): 37 s on 16 vCPUs (Intel Xeon).", "Together these used 17 vCPU-minutes."]}}